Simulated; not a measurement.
{"formula": "Cu3VO4", "space_group": "I-42m", "property": "surface energy and band edges", "of": {"face": "(1 0 2)", "termination": "O, with Cu3VO2 at 1.44 Å beneath it as cut"}, "method": {"name": "r²SCAN on a slab", "program": "dft"}, "notes": ["The cut isn't flat, but goes round some atoms.", "The cut breaks 20.8 Cu–O (2.02 to 2.04 Å) bonds per nm², for the two new faces together.", "The slab is bare and stoichiometric. A learned potential (PET-OMat) chose its cut and starting positions, from which r²SCAN relaxed it, with its middle held.", "The remaining notes are on the crystal's structure and ground state.", "A real form can lie above another if it is made at high pressure or temperature. DFT can also misrank two forms, as r²SCAN puts rutile above anatase, and hcp Co above bcc.", "r²SCAN binds monovalent Cu in oxides too weakly against divalent Cu and the metal, by about 0.1 eV for each Cu atom in our test against measurement. So it makes Cu₂O unstable against CuO and Cu, though the real one is stable.", "r²SCAN puts Cu's and Ag's filled d levels too high, so such a compound's gap is typically 0.8 to 1.5 eV too narrow, and can close."], "caution": "Some of these results are doubtful; see the notes after them.", "structure": {"cell": {"a": 4.534, "c": 8.929}, "sites": [["Cu", "2a", 0, 0, 0], ["Cu", "4d", 0, 0.5, 0.25], ["V", "2b", 0, 0, 0.5], ["O", "8i", 0.2242, 0.2242, 0.3866]], "relaxed_in": "r²SCAN", "starting_structure": "a calculated one from the Materials Project", "slab": {"atoms": 88, "thickness_A": 17.5, "surface_cell": {"a": 4.53, "b": 12.73, "gamma": 90.0}}}, "values": {"surface_energy_J_per_m2": null, "ionisation_energy_eV": null, "electron_affinity_eV": null}, "ground_state": {"method": "r²SCAN", "program": "dft", "energy_above_hull_meV_per_atom": 53, "magnetic_order": "none"}, "notes_on_the_results": {"notes": ["More than 3.5 Å below the face, neighbouring atoms move 0.7 Å against each other as the slab relaxes, so it may no longer be a piece of this crystal. So its figures are unreliable, and none is given as a value.", "The remaining notes are on the crystal's structure and ground state.", "Another structure of this formula, one built by analogy with a form of Ag₃VO₄, in space group C2/c, lies 24 meV per atom below the crystal."], "on_the_method": {"known_error": "None applies, since it gives no value."}}, "run_times": {"this_property": ["The learned potential PET-OMat, first guess at the structure, which DFT may not use (8 atoms): 7 s on 4 vCPUs (AMD EPYC).", "The learned potential PET-OMat, screening and relaxations of candidate slabs, 3 runs (at most 128 atoms): from 2.8 min (1 face) to 12 min (13 faces) on 16 vCPUs, summing to 18 min.", "r²SCAN relaxation in a fixed cell, 8 runs (cell with vacuum): from 71 s (40 atoms, 25 k-points, 4 steps) to 79 min (88 atoms, 24 k-points, 11 steps) on 16 vCPUs, summing to 3.6 h.", "r²SCAN single point, 4 runs: from 14 s (8 atoms, 392 k-points) to 72 s (24 atoms, 49 k-points, cell with vacuum) on 4 vCPUs (AMD EPYC), summing to 2.5 min.", "r²SCAN single point, 6 runs: from 52 s (8 atoms, 2,460 k-points) to 20 min (88 atoms, 60 k-points, cell with vacuum) on 16 vCPUs (AMD EPYC), summing to 48 min.", "r²SCAN single point with band energies, 2 runs (cell with vacuum): 1.9 min (40 atoms, 49 k-points, bands at 28 k-points) and 39 min (88 atoms, 60 k-points, bands at 18 k-points) on 16 vCPUs (AMD EPYC).", "r²SCAN single point with band energies, 2 runs (8 atoms, bands at 1 k-point): 11 s (147 k-points) and 13 s (245 k-points) on 4 vCPUs (AMD EPYC).", "HSE06 single point with band energies (8 atoms, 147 k-points, bands at 3 k-points): 62 s on 16 vCPUs (AMD EPYC).", "HSE06 single point (24 atoms, 16 k-points, cell with vacuum): 3.2 min on 16 vCPUs (AMD EPYC).", "Together these used 87 vCPU-hours.", "These runs were for 3 cuts of its faces together."]}}